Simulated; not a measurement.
{"formula": "Ho7Co6Sn23", "space_group": "P-3m1", "property": "optical response and colour of a metal", "method": {"name": "r²SCAN", "program": "our DFT code", "known_error": "In our tests on 21 metals, its reflectance near 633 nm missed the measured one by 4 percentage points in the median, but by 19 to 28 in copper, TiN and AuAl₂, and in an earlier test by 38 in VN."}, "notes": ["The spectrum is that of independent particles, without local fields or spin–orbit coupling. The free electrons' damping isn't calculated, but taken as 0.1 eV. The transitions between bands are smeared by 0.1 eV, and their lifetimes, which would smooth peaks and dips, are left out.", "A reflectance is a flat surface's at normal incidence, and the colour is that of its mirror reflection in daylight. They and ε are means over polarisations. The film is free-standing and has that mean ε, and the sunlight is AM1.5G. The sphere is far smaller than the wavelength, and a value for a range is a mean over photon energy.", "The 4f electrons of Ho are held in the core, so every transition from or to them is missing.", "The lowest plasmon is taken as the first energy at which ε₁ rises through zero with an ε₂ under 2, or under 5 if that zero is sharp. The strongest peak of energy loss can lie far higher. Over 8 eV ε₁ often grazes zero, so the plasmon can be many eV wide, and another zero could have counted. Its energy hasn't been tested against measurement.", "The remaining notes are on the crystal's structure and ground state.", "Ho is calculated as trivalent, with its 4f electrons held in the core, so their moment and levels are left out. Its PAW file is pslibrary's, regenerated with an added f projector that was set by agreement with VASP.", "r²SCAN puts the magnetic metals Cr, Fe and Co too low in energy beside many of their compounds, so one that has been made can seem unstable, most of all where that element is among its competing phases. r²SCAN puts grey tin, the reference for Sn, about 0.1 eV per atom too far below white tin, the metal (against the real difference in Mehl et al., arXiv:2010.07168). So a metal's formation energy can be about 0.1 eV too high for each Sn atom, as our fit to measured intermetallics also finds, with a wide scatter. That changes its energy above the hull only where elemental Sn is a competing phase.", "The ground state's values with spin–orbit coupling are our DFT code's without it, plus the changes that VASP finds in r²SCAN, since our DFT code can't add it with our PAW files that hold 4f electrons in the core."], "structure": {"cell": {"a": 9.644, "c": 9.82}, "sites": [["Ho", "1a", 0, 0, 0], ["Ho", "6i", 0.4786, 0.5214, 0.3067], ["Co", "6i", 0.1675, 0.8325, 0.8029], ["Sn", "1b", 0, 0, 0.5], ["Sn", "2d", "1/3", "2/3", 0.1157], ["Sn", "2d", "1/3", "2/3", 0.8207], ["Sn", "6g", 0.3469, 0, 0], ["Sn", "6i", 0.1171, 0.8829, 0.2757], ["Sn", "6i", 0.2193, 0.7807, 0.5486]], "relaxed_in": "r²SCAN", "starting_structure": "a measured one from the Crystallography Open Database"}, "values": {"unscreened_plasma_energy_of_free_electrons_eV": 1.93, "least_unscreened_plasma_energy_over_polarisations_eV": 1.72, "polarisation_of_plasmon_and_onset": "along c", "lowest_plasmon_eV": 14.49, "interband_onset_eV": null, "reflectance_percent": {"450 nm": 58, "550 nm": 59, "633 nm": 60, "650 nm": 60}, "permittivity_at_633_nm": {"ε1": 1.7, "ε2": 31}, "interband_ε2": {"0.5 eV": 58, "0.75 eV": 47, "1 eV": 39, "1.25 eV": 39, "1.5 eV": 40, "2 eV": 30, "3 eV": 22, "5 eV": 8.7}, "colour_CIELAB": {"L*": 81, "a*": 0, "b*": 1, "C*": 1}, "sunlight_absorbed_by_an_opaque_piece_percent": 40, "daylight_through_a_10_nm_film_percent": 15, "width_of_hyperbolic_range_eV": 0.0, "absorption_of_a_small_sphere_in_water_um2_per_um3": {"400 to 700 nm": 10, "700 to 1350 nm": 3.1}, "mean_interband_ε2_from_800_to_2500_nm": 43}, "ground_state": {"method": "r²SCAN", "program": "our DFT code", "energy_above_hull_meV_per_atom": 8, "magnetic_order_without_4f_moments": "none"}, "notes_on_the_results": {"notes": ["The free electrons' plasma energy is 1.93 eV (1.7 across c and 2.3 along c). The plasmon is given for light polarised along c, where the crystal conducts best. That polarisation's ε₁ first rises through zero at 0.35 eV, but with an ε₂ of 69 that is too damped to count as a plasmon. The lowest zero that is sharp, or has little loss, is the plasmon at 14.49 eV.", "For light polarised along c, the ε₂ of the transitions between bands is already over 1 at 0.3 eV, the lowest energy that is looked at, so no onset is given. A clear window, in which it stays under 1 just above the plasmon, is looked for only where the plasmon lies under 5 eV.", "At 633 nm, by axis, ε is −0.51 + 31i across c and 6.2 + 30i along c. Depending on the polarisation, it reflects 61% across c and 57% along c, a contrast of 4 points.", "The absorption of a small sphere of it in water has no strong, clear peak between 0.5 and 5 eV, but rises to 57 μm² per μm³ by 5 eV. The sphere's plasmon needs ε₁ near −3.5 and a small ε₂.", "From 2.26 eV to 2.56 eV, ε₁ is negative for one polarisation and positive for another, and that is the widest of several such stretches. But to count as hyperbolic it has to be larger in size than ε₂ in both, and no such range is 0.05 eV wide. Within that stretch it comes nearest at 2.40 eV, where ε is −2.4 + 27i across c and 2.5 + 29i along c."]}, "run_times": {"this_property": ["Our DFT code, r²SCAN single point with independent-particle optics (36 atoms, 5×5×5 k-mesh, 540 bands, k·p interpolation between the k-points): 2.1 min on 16 vCPUs (AMD EPYC)."]}}